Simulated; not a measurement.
{"formula": "AgBr", "space_group": "Fm-3m", "property": "the electronic and static permittivities, Born charges and optical vibrations at Γ", "method": {"name": "the dielectric response, starting from the crystal as relaxed in PBE0", "program": "our DFT code", "run_in": "PBE0", "as_run": ["Our DFT code calculated the response to a field and the vibrations at Γ by perturbation theory in PBE0, for the relaxed crystal."], "by_quantity": ["birefringence: PBE0, of the electrons alone, at long wavelengths; in size", "refractive index: PBE0, of the electrons alone, at long wavelengths"], "in_general": "Perturbation theory gives the electronic permittivity and, except in most magnets, the Born charges. Where it can't take the ground state's functional, another stands in. Harmonic vibrations give the ions' part. Against measurements, r²SCAN's electronic permittivity was typically 5% off (HSE06's 2%), at worst 31% high or 66% low, and the top frequency 3%. Across 120 crystals, r²SCAN's static permittivity was typically 4% off below 20, and 21% above. Our DFT code gives the electrons' response and force constants. A repeat uses VASP. Our own scripts take slopes where runs give only forces or Berry phases, impose symmetry and sum rules, find the modes, and apply Gonze and Lee's formulas."}, "notes": ["Our DFT code calculated the response to a field and the vibrations at Γ by perturbation theory in PBE0, for the relaxed crystal."], "structure": {"cell": {"a": 5.827}, "sites": [["Ag", "4a", 0, 0, 0], ["Br", "4b", 0.5, 0.5, 0.5]], "relaxed_in": "PBE0", "starting_structure": "a measured one from the Crystallography Open Database"}, "values": {"electronic_permittivity": 4.74, "static_permittivity": 15.4, "refractive_index": 2.176, "birefringence": 0, "lowest_optical_vibration_at_Γ_in_cm⁻¹": 69, "highest_vibration_at_Γ_without_the_longitudinal_shift_in_cm⁻¹": 69, "highest_vibration_at_Γ_with_the_longitudinal_shift_in_cm⁻¹": 124}, "notes_on_the_results": {"notes": ["Electronic permittivity ε∞, with the ions held: 4.74. Well below the gap and above the vibrations, the mean gives a refractive index of 2.176.", "Born charges in e, as means over directions: Ag +1.53, Br −1.53.", "Static permittivity, with the ions free and the cell held: 15.4. The ions' part comes from the vibration at 69 cm⁻¹, whose kinetic energy is 57% Br and 43% Ag.", "Optical vibrations at Γ, without the longitudinal shift, in cm⁻¹: 69* (×3). Those marked * are infrared-active. With the field that a long polar wave brings, the highest frequency in any direction is 124 cm⁻¹."]}, "run_times": {"this_calculation": ["Our DFT code, PBE0 DFPT Γ-point phonons with their ground state (2 atoms, 6×6×6 k-mesh): 15 s on 16 vCPUs (Intel Xeon).", "Our DFT code, PBE0 single point (2 atoms, 4×4×4 k-mesh): 2 s on 16 vCPUs (Intel Xeon).", "Our DFT code, PBE0 DFPT permittivity and Born charges with their ground state, 2 runs (2 atoms): 4 s (4×4×4 k-mesh) and 10 s (6×6×6 k-mesh) on 16 vCPUs (Intel Xeon).", "Together these used 8.3 vCPU-minutes."]}}